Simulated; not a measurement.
{"material": "amorphous Zr₅₅Ti₂₅Hf₂₀ oxide", "nominal_atomic_percent": {"Hf": 6.67, "O": 66.67, "Ti": 8.33, "Zr": 18.33}, "how_its_cells_were_made": "The learned potential PET-MAD-S 1.6 cooled 6 melts of about 100 atoms (starting temperature 3600 to 4100 K) at 80 to 90 K/ps, with its pressure corrected to DFT's, to 45% of their starting temperature, and then to 300 K in a few ps. VASP, in r²SCAN+rVV10 without spin, then relaxed each glass's atoms and volume at 0 K. Springs kept the hot anions from pairing. So fast a quench leaves more disorder than a real glass has, and the composition may really crystallise or unmix.", "cell": "Number 6 of 6. One cell's values scatter about the glass's.", "atoms_in_the_cell": {"Hf": 7, "O": 68, "Ti": 8, "Zr": 19}, "structure": {"method": "A learned potential's quench, last relaxed in r²SCAN+rVV10 by our DFT code.", "cubic_cell_side_angstrom": 10.681, "positions_angstrom": {"Hf": [[8.52, 1.97, 8.55], [2.48, 6.93, 0.54], [4.42, 1.48, 7.84], [6.84, 7.85, 0.27], [4.6, 9.4, 2.06], [2.24, 7.98, 3.61], [9.33, 5.59, 7.28]], "O": [[9.18, 4.02, 8.8], [9.38, 8.71, 4.15], [1.6, 3.76, 8.53], [7.7, 10.55, 4.65], [1.19, 9.68, 4.05], [10.6, 2.93, 0.34], [7.47, 4.64, 7.02], [8.64, 3.37, 4.78], [4.05, 8.95, 3.96], [9.89, 3.75, 2.48], [2.26, 6.33, 7.3], [3.69, 0.5, 1.82], [1.02, 7.03, 2.23], [6.5, 9.95, 0.85], [2.83, 1.46, 6.4], [4.83, 0.2, 9.68], [1.26, 4.47, 3.91], [9.18, 6.25, 2.86], [3.0, 8.15, 9.32], [5.45, 4.05, 2.32], [0.04, 5.99, 8.75], [2.75, 3.02, 0.85], [7.29, 8.55, 6.5], [3.4, 5.53, 9.95], [1.23, 0.41, 0.47], [1.57, 9.18, 6.69], [6.3, 8.52, 9.12], [8.3, 10.63, 8.6], [8.61, 1.19, 10.67], [5.1, 3.1, 6.9], [0.12, 4.85, 6.1], [5.16, 10.54, 6.93], [5.83, 10.52, 3.28], [8.82, 8.69, 10.25], [4.01, 2.98, 9.28], [1.38, 1.98, 3.07], [3.72, 2.84, 3.78], [6.28, 2.26, 4.49], [6.39, 7.61, 4.38], [9.58, 0.98, 3.06], [2.63, 0.59, 8.71], [6.56, 1.98, 9.08], [9.98, 9.67, 1.58], [10.49, 1.4, 8.67], [0.74, 7.79, 10.48], [2.96, 4.26, 5.9], [7.89, 3.71, 0.38], [7.29, 1.57, 1.94], [9.9, 10.35, 6.26], [8.47, 6.36, 0.3], [7.82, 8.24, 2.12], [5.18, 2.15, 0.66], [5.0, 7.7, 1.02], [3.25, 5.38, 1.89], [4.82, 8.07, 6.57], [0.81, 7.17, 4.9], [2.71, 8.69, 1.72], [7.88, 1.95, 6.7], [0.31, 1.83, 5.75], [10.01, 7.69, 7.02], [5.08, 5.8, 7.76], [5.83, 5.01, 5.06], [1.0, 5.27, 0.38], [6.08, 5.55, 10.39], [7.9, 6.63, 8.37], [0.12, 9.56, 8.62], [3.2, 6.41, 4.48], [8.53, 6.2, 5.36]], "Ti": [[6.45, 1.02, 10.62], [0.35, 4.26, 9.59], [8.18, 7.41, 3.92], [7.73, 5.17, 9.88], [0.01, 8.84, 5.58], [8.93, 2.67, 1.32], [1.79, 5.75, 5.66], [6.63, 3.39, 5.89]], "Zr": [[10.06, 10.46, 10.21], [4.27, 4.8, 3.8], [0.82, 0.2, 2.48], [5.31, 1.91, 2.81], [7.96, 10.34, 2.63], [3.12, 1.25, 10.64], [1.13, 7.77, 8.42], [4.57, 8.97, 8.34], [9.81, 4.82, 4.21], [1.24, 3.9, 1.87], [3.55, 4.63, 8.0], [9.94, 7.55, 1.26], [5.79, 9.45, 5.24], [6.37, 6.52, 6.47], [4.47, 4.26, 0.46], [1.05, 0.49, 7.33], [9.04, 1.34, 5.14], [8.45, 8.76, 8.09], [2.02, 2.63, 4.97]]}}, "density": {"method": "The volume that VASP's r²SCAN+rVV10 gave after the learned potential's quench.", "known_error": "It was 4% from the measured density (root mean square) in 45 oxide glasses and dense films.", "g_per_cm3": 6.07}, "thermal_conductivity": {"method": "Calculated by the harmonic theory of Allen and Feldman, in r²SCAN+rVV10 without spin, by our plane-wave PAW DFT code. That relaxed the cell's atoms again at its volume, to 0.003 eV/Å, and found its force constants by perturbation theory, at 500 eV and Γ. They were interpolated to 4×4×4 wavevectors, with the long-ranged forces of the Born charges. A mode's diffusivity sums its couplings to the others by the heat flux, and we gave that sum's delta function a Gaussian's standard deviation of 1.1 meV, which is four spacings of the lower half of the modes. The modes have Bose–Einstein statistics, and the structure is frozen at every temperature. Anharmonicity, the long free paths of sound waves, any electrons' heat and a film's interfaces are left out.", "known_error": "It usually reads low, and it failed its check on films. For about 55 bulk oxide glasses at room temperature, it gave a median 0.8 of the measured value, and 0.65 to 1.1 for eight in ten. About a quarter of those were measured as diffusivities, which we multiplied by our own heat capacities. For 19 oxide and nitride films the median was 0.8 too, but that range was 0.5 to 1.6, and it predicted the changes between one laboratory's films no better than assuming none. In–Zn and In–Ga–Zn oxides read 0.45 to 0.75, and no oxide of Hf or Zr could be checked. Other temperatures are nearly unchecked, and the cold values can be much lower still, as Si₃N₄'s was at 100 K.", "at_300_k_w_per_m_k": 1.01, "along_x_y_and_z_at_300_k_w_per_m_k": [0.982, 0.993, 1.06], "by_temperature_w_per_m_k": {"100 K": 0.457, "150 K": 0.666, "200 K": 0.821, "250 K": 0.932, "300 K": 1.01, "400 K": 1.11, "500 K": 1.17, "600 K": 1.2}}, "dielectric_response": {"method": "Perturbation theory in r²SCAN+rVV10 by our DFT code, on a shifted 2×2×2 mesh, with the ions' part from the harmonic modes at Γ. One soft mode can dominate that part in a cell.", "known_error": "These weren't themselves checked against measurements. In 356 oxide cells both constants were a median 2% above those of a method in VASP, whose static constant erred by about 25% against measured oxides. That one was 1.6 to 1.8 times too high for five of nine films with much La or Zr, and only 0.4 to 0.6 of the four highest measured constants, those of Nb₂O₅, SrTa₂O₆, LaLuO₃ and a bismuth borate.", "electronic_dielectric_constant": 4.92, "static_dielectric_constant": 24.2, "mean_born_charges_e": {"Hf": 5.15, "O": -2.58, "Ti": 4.94, "Zr": 5.27}}, "run_times": ["r²SCAN+rVV10 relaxation, perturbation theory with a field and Allen–Feldman sums in our DFT code (102 atoms): 686 s on 16 vCPUs (AMD EPYC)."]}